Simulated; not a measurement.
{"formula": "Sc2Rh5AuB2", "space_group": "P4/mbm", "property": "optical response and colour of a metal", "method": {"name": "r²SCAN", "program": "dft", "known_error": "In our tests on 21 metals, its reflectance near 633 nm missed the measured one by 4 percentage points in the median, but by 19 to 28 in copper, TiN and AuAl₂, and in an earlier test by 38 in VN."}, "notes": ["The spectrum is that of independent particles, without local fields or spin–orbit coupling. The free electrons' damping isn't calculated, but taken as 0.1 eV. The transitions between bands are smeared by 0.1 eV, and their lifetimes, which would smooth peaks and dips, are left out.", "A reflectance is a flat surface's at normal incidence, and the colour is that of its mirror reflection in daylight. They and ε are means over polarisations. The film is free-standing and has that mean ε, and the sunlight is AM1.5G. The sphere is far smaller than the wavelength, and a value for a range is a mean over photon energy.", "The lowest plasmon is taken as the first energy at which ε₁ rises through zero with an ε₂ under 2, or under 5 if that zero is sharp. The strongest peak of energy loss can lie far higher. Over 8 eV ε₁ often grazes zero, so the plasmon can be many eV wide, and another zero could have counted. Its energy hasn't been tested against measurement."], "structure": {"cell": {"a": 9.365, "c": 3.125}, "sites": [["Sc", "4g", 0.1756, 0.6756, 0], ["Rh", "2c", 0, 0.5, 0.5], ["Rh", "8j", 0.0721, 0.2246, 0.5], ["Au", "2a", 0, 0, 0], ["B", "4g", 0.3757, 0.8757, 0]], "relaxed_in": "r²SCAN", "starting_structure": "a calculated one from the Alexandria database"}, "values": {"unscreened_plasma_energy_of_free_electrons_eV": 3.85, "least_unscreened_plasma_energy_over_polarisations_eV": 2.29, "polarisation_of_plasmon_and_onset": "along c", "lowest_plasmon_eV": 19.08, "interband_onset_eV": null, "reflectance_percent": {"450 nm": 51, "550 nm": 57, "633 nm": 59, "650 nm": 60}, "permittivity_at_633_nm": {"ε1": -1.1, "ε2": 26}, "interband_ε2": {"0.5 eV": 50, "0.75 eV": 21, "1 eV": 18, "1.25 eV": 21, "1.5 eV": 30, "2 eV": 24, "3 eV": 14, "5 eV": 10}, "plasmonic_quality_−ε1/ε2_at_633_nm": 0.04, "colour_CIELAB": {"L*": 80, "a*": -1, "b*": 6, "C*": 6}, "sunlight_absorbed_by_an_opaque_piece_percent": 43, "daylight_through_a_10_nm_film_percent": 20, "width_of_hyperbolic_range_eV": 0.0, "absorption_of_a_small_sphere_in_water_um2_per_um3": {"400 to 700 nm": 14, "700 to 1350 nm": 3.9}, "mean_interband_ε2_from_800_to_2500_nm": 24}, "ground_state": {"method": "r²SCAN", "program": "dft", "energy_above_hull_meV_per_atom": 24, "magnetic_order": "none"}, "notes_on_the_results": {"notes": ["The free electrons' plasma energy is 3.85 eV (2.3 across c and 5.8 along c). The plasmon is given for light polarised along c, where the crystal conducts best. That polarisation's ε₁ first rises through zero at 1.43 eV, but with an ε₂ of 20 that is too damped to count as a plasmon. The lowest zero that is sharp, or has little loss, is the plasmon at 19.08 eV.", "Up to 8 eV, the mean ε₂ of the transitions between bands has a local peak of 35 at 1.7 eV. For light polarised along c, the ε₂ of the transitions between bands is already over 1 at 0.3 eV, the lowest energy that is looked at, so no onset is given. A clear window, in which it stays under 1 just above the plasmon, is looked for only where the plasmon lies under 5 eV.", "At 633 nm, by axis, ε is 0.85 + 25i across c and −5.1 + 27i along c. Depending on the polarisation, it reflects 57% across c and 62% along c, a contrast of 5 points.", "The absorption of a small sphere of it in water has no strong, clear peak between 0.5 and 5 eV, but rises to 50 μm² per μm³ by 5 eV. The sphere's plasmon needs ε₁ near −3.5 and a small ε₂.", "From 0.79 eV to 1.43 eV, ε₁ is negative for one polarisation and positive for another, and that is the widest of several such stretches. But to count as hyperbolic it has to be larger in size than ε₂ in both, and no such range is 0.05 eV wide. Within that stretch it comes nearest at 0.94 eV, where ε is 11 + 16i across c and −18 + 24i along c."]}, "run_times": {"this_property": ["r²SCAN single point with independent-particle optics (20 atoms, 224 k-points, 112-point k-mesh for the optics, 291 bands, k·p interpolation between the k-points): 6.5 min on 4 vCPUs (Intel Xeon)."]}}